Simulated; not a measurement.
{"formula": "GdB6", "space_group": "Pm-3m", "property": "relaxed structure and ground state", "method": {"name": "vdW-DF-cx", "program": "VASP 6.6.1", "in_general": "The crystal is relaxed with density functional theory in VASP, a plane-wave PAW code, using vdW-DF-cx, a nonlocal van der Waals functional, with spin. DFT starts from a learned potential's guess (PET-MAD or PET-OMat) where that lies near the starting structure, and from the starting structure too where the guess goes far. A few collinear magnetic orders are tried wherever a moment survives, and the relaxation keeps the starting symmetry unless such an order lowers it. All this is at 0 K, for perfectly ordered crystals, without zero-point energy, spin–orbit coupling or a Hubbard U. VASP gives the energies, forces and stresses, and our own optimiser moves the atoms and the cell, with the stress corrected for the finite cutoff."}, "caution": "Some of these results are doubtful; see the notes after them.", "structure": {"cell": {"a": 4.105}, "sites": [["Gd", "1a", 0, 0, 0], ["B", "6f", 0.1985, 0.5, 0.5]], "relaxed_in": "vdW-DF-cx", "starting_structure": "a measured one from the Crystallography Open Database", "before_relaxation": {"space_group": "Pm-3m", "cell": {"a": 4.112}, "sites": [["Gd", "1a", 0, 0, 0], ["B", "6f", 0.207, 0.5, 0.5]]}}, "values": {"volume_Å3_per_atom": 9.88, "density_g_per_cm3": 5.33, "formation_energy_eV_per_atom": -0.465, "band_gap_eV": 0.0, "magnetic_order": "antiferromagnetic", "net_spin_moment_μB_per_formula_unit": 0.0, "largest_atomic_spin_moment_μB": 6.78}, "measured": ["Measured at an unlisted temperature: a = 4.112 Å (Comptes Rendus Hebdomadaires des Seances de l'Academie des Sciences 234, 2621, 1952; COD 1009053). The relaxed volume is 0.5% smaller. In the measured cell, the relaxed fractional coordinates put every atom within 0.04 Å of its measured place."], "notes_on_the_results": {"notes": ["Relaxed GdB₆: space group Pm-3m, 7 atoms in the primitive cell, 9.88 Å³ per atom, 5.33 g/cm³", "Neighbours: Gd has 24 B at 3.02 Å. B has 5 B (1 at 1.63 and 4 at 1.75 Å) and 4 Gd at 3.02 Å.", "Formation energy: −0.465 eV per atom, from hcp Gd (space group P6_3/mmc, antiferromagnetic in vdW-DF-cx, unlike the real metal) and α-rhombohedral B (space group R-3m).", "Magnetism: undecided, since the lowest states are too close to rank with confidence. One has a net moment of 6.7 μB per formula unit, and the results here are for another, which is antiferromagnetic, with no net moment. Spins are opposed in 2/3 of the Gd–Gd pairs at 4.11 Å and in 2/3 at 5.81 Å. The spins form alternating (110) layers, 2.9 Å apart. The moments within atomic spheres, whose radii are about 0.4 of each atom's shortest bond and so grow with it, are Gd ±6.78 μB.", "This is the lowest state found from four collinear starts. On the structure relaxed from parallel spins, rougher runs with fewer k-points give the states these energies in meV per Gd, by the share of Gd–Gd pairs that are opposed: this order (2/3 at 4.11 Å), −2.2; parallel, 0; all at 4.11 Å, +5.3; 1/3 at 4.11 Å, +11.6. With the full k-points, and relaxed only where that promised a gain, this state lies 5.4 meV per Gd below parallel spins. This order promised next to none, so its structure is the one to which the parallel start relaxed.", "Band gap (vdW-DF-cx): none, so it is a metal. Its electrons could fill whole bands, but these overlap the next by at least 1.85 eV. The density of states at the Fermi level, averaged over about 0.1 eV, is 0.25 per eV per atom."]}, "run_times": {"this_calculation": ["VASP, vdW-DF-cx single point, 9 runs (spin-polarised): from 19 s (7 atoms, 5×5×5 k-mesh, light settings) to 2.9 min (14 atoms, 432 k-points) on 16 vCPUs, summing to 9.1 min.", "The learned potential PET-OMat, finite-difference Hessian to precondition DFT's relaxation (7 atoms): 11 s on 4 vCPUs (AMD EPYC).", "VASP, vdW-DF-cx relaxation (7 atoms, 250 k-points, spin-polarised, 3 steps): 85 s on 16 vCPUs (AMD EPYC).", "VASP, vdW-DF-cx single point with band energies (14 atoms, 432 k-points, bands at 108 k-points, spin-polarised): 3.7 min on 16 vCPUs (AMD EPYC).", "Together these used 3.8 vCPU-hours."]}}